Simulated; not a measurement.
{"formula": "Ba2YGaTe5", "space_group": "Cmc2_1", "property": "relaxed structure and ground state", "method": {"name": "r²SCAN", "program": "VASP 6.6.1", "in_general": "The crystal is relaxed with density functional theory in VASP, a plane-wave PAW code, using r²SCAN, a meta-GGA functional, with spin. DFT starts from a learned potential's guess (PET-MAD or PET-OMat) where that lies near the starting structure, and from the starting structure too where the guess goes far. A few collinear magnetic orders are tried wherever a moment survives, and the relaxation keeps the starting symmetry unless such an order lowers it. All this is at 0 K, for perfectly ordered crystals, without zero-point energy, spin–orbit coupling, a Hubbard U or long-range dispersion forces. VASP gives the energies, forces and stresses, and our own optimiser moves the atoms and the cell, with the stress corrected for the finite cutoff.", "caveats": ["Spin–orbit coupling, which is left out, may narrow this gap. In our tests on 257 tellurides, pooled over methods from PBE and r²SCAN to hybrids and G₀W₀, it took 0.2 eV off the gap in the median, and up to 0.6."]}, "values": {"volume_Å3_per_atom": 36.38, "density_g_per_cm3": 5.43, "formation_energy_eV_per_atom": -1.554, "cohesive_energy_eV_per_atom": 4.04, "band_gap_eV": 0.77, "least_direct_gap_eV": 0.77, "magnetic_order": "none"}, "structure": {"cell": {"a": 4.488, "b": 20.445, "c": 14.272}, "sites": [["Ba", "4a", 0, 0.1219, 0], ["Ba", "4a", 0, 0.1261, 0.3613], ["Y", "4a", 0, 0.2043, 0.6611], ["Ga", "4a", 0, 0.4387, 0.2597], ["Te", "4a", 0, 0.0461, 0.6526], ["Te", "4a", 0, 0.2964, 0.0166], ["Te", "4a", 0, 0.3127, 0.3147], ["Te", "4a", 0, 0.3506, 0.6793], ["Te", "4a", 0, 0.4997, 0.9176]], "relaxed_in": "r²SCAN", "starting_structure": "a measured one from the Crystallography Open Database", "before_relaxation": {"space_group": "Cmc2_1", "cell": {"a": 4.441, "b": 20.035, "c": 14.053}, "sites": [["Ba", "4a", 0, 0.1209, 0], ["Ba", "4a", 0, 0.1275, 0.3618], ["Y", "4a", 0, 0.2049, 0.6622], ["Ga", "4a", 0, 0.4413, 0.2583], ["Te", "4a", 0, 0.0449, 0.6501], ["Te", "4a", 0, 0.296, 0.0171], ["Te", "4a", 0, 0.3128, 0.3164], ["Te", "4a", 0, 0.3527, 0.6797], ["Te", "4a", 0, 0.4982, 0.919]]}}, "measured": ["Measured at 153 K: a = 4.441 Å, b = 20.035 Å and c = 14.053 Å (Yin et al., Inorganic Chemistry, 2012; COD 4330899). The relaxed volume is 4.7% larger. In the measured cell, the relaxed fractional coordinates put every atom within 0.06 Å of its measured place."], "notes_on_the_results": {"notes": ["Relaxed Ba₂YGaTe₅: space group Cmc2_1, 18 atoms in the primitive cell, 36.38 Å³ per atom, 5.43 g/cm³", "Neighbours: Ba1 has 8 Te at 3.45 to 4.07 Å. Ba2 has 7 Te at 3.46 to 3.87 Å [1 more Te at 4.47 Å]. Y has 6 Te at 3.00 to 3.24 Å [YTe₆ octahedron, angles 85 to 95°]. Ga has 4 Te (1 at 2.58, 1 at 2.69 and 2 at 2.73 Å) [GaTe₄ tetrahedron, angles 102 to 116°]. Te1 has 2 Ga at 2.73 Å (110° apart), 1 Y at 3.24 Å and 1 Ba at 4.07 Å. Te2 has 2 Y at 3.05 Å (95° apart) and 3 Ba (2 at 3.53 and 1 at 3.58 Å). Te3 has 1 Ga at 2.69 Å, 2 Y at 3.16 Å and 3 Ba (2 at 3.72 and 1 at 3.87 Å). Te4 has 1 Y at 3.00 Å and 4 Ba (2 at 3.45 and 2 at 3.46 Å). Te5 has 1 Ga at 2.58 Å and 4 Ba (2 at 3.51 and 2 at 3.56 Å). The shortest Y–Ga distance is 3.95 Å.", "Formation energy: −1.554 eV per atom, from bcc Ba (space group Im-3m), hcp Y (space group P6_3/mmc, ferromagnetic in r²SCAN, unlike the real metal; the moments lower it by about 40 meV per atom), α-Ga (space group Cmce) and trigonal Te (space group P3_121).", "Magnetism: no moments survive from a start with parallel spins.", "Band gap (r²SCAN): 0.77 eV, direct, at Γ. Spin–orbit coupling, which is left out, may narrow this gap. In our tests on 257 tellurides, pooled over methods from PBE and r²SCAN to hybrids and G₀W₀, it took 0.2 eV off the gap in the median, and up to 0.6."]}, "run_times": {"this_calculation": ["VASP, r²SCAN single point (18 atoms, 10 k-points, spin-polarised, light settings): 22 min on 4 vCPUs (AMD EPYC).", "VASP, r²SCAN single point (18 atoms, 80 k-points): 8.2 min on 16 vCPUs (AMD EPYC).", "The learned potential PET-OMat, finite-difference Hessian to precondition DFT's relaxation, 2 runs (18 atoms): 10 to 14 s each on 4 vCPUs (Intel Xeon).", "VASP, r²SCAN relaxation, 2 runs (18 atoms): 12 min (40 k-points, 3 steps) and 30 min (20 k-points, 6 steps) on 16 vCPUs.", "VASP, r²SCAN single point with band energies (18 atoms, 40 k-points, bands at 82 k-points): 20 min on 16 vCPUs (AMD EPYC).", "Together these used 20 vCPU-hours."]}}